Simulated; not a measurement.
{"formula": "CaAcPS", "space_group": "R3m", "property": "effective masses", "method": {"name": "r²SCAN+rVV10 without spin–orbit coupling or phonons, as the bare bands' conductivity masses, averaged over each edge's carriers at 300 K", "program": "The DFT code and BoltzTraP2 26.3.1", "known_error": "In our tests against HSE06 with spin–orbit coupling, r²SCAN's mean masses were 8% off for the electrons of 12 semiconductors and 13% off for the holes of nine, which were mostly too light."}, "notes": ["A carrier's mass is the harmonic mean over directions.", "The distance to the next band is the least at one k-point, among the states within 0.1 eV of the edge.", "Spin–orbit coupling on its heavy atoms can change the masses markedly.", "Spin–orbit coupling splits a degenerate valence top, and can make the holes' density-of-states mass lighter.", "Coordinates of k are in the reciprocal axes of the conventional cell.", "The remaining notes are on the crystal's structure and ground state.", "The gap in r²SCAN+rVV10 is typically 20 to 30% too narrow, by our tests."], "values": {"electron_mass_mₑ": 0.37, "electron_masses_by_direction_mₑ": {"in the ab plane": 0.38, "along c": 0.35}, "electron_density_of_states_mass_mₑ": 0.95, "effective_density_of_conduction_states_at_300_K_per_cm3": 2.3e+19, "conduction_bottom_at": "zone-boundary point k = (0, 0.5, 1)", "distance_to_the_next_conduction_band_eV": 2.81, "hole_mass_mₑ": 1.1, "hole_masses_by_direction_mₑ": {"in the ab plane": 1.0, "along c": 1.2}, "hole_density_of_states_mass_mₑ": 1.7, "effective_density_of_valence_states_at_300_K_per_cm3": 5.6e+19, "valence_top_at": "Γ", "distance_to_the_next_valence_band_eV": 0.0}, "structure": {"cell": {"a": 4.3, "c": 20.548}, "sites": [["Ca", "3a", 0, 0, 0], ["Ac", "3a", 0, 0, 0.4944], ["P", "3a", 0, 0, 0.7455], ["S", "3a", 0, 0, 0.252]], "relaxed_in": "r²SCAN+rVV10", "starting_structure": "a calculated one from the Alexandria database"}, "ground_state": {"method": "r²SCAN+rVV10", "program": "dft", "energy_above_hull_meV_per_atom": 91, "magnetic_order": "none"}, "notes_on_the_results": {"notes": ["Two bands meet at the valence top, to within 5 meV."]}, "run_times": {"this_property": ["r²SCAN+rVV10 single point with band energies, 6 runs (4 atoms, 108 k-points): from 13 s (bands at 58 k-points) to 34 s (bands at 255 k-points) on 4 vCPUs (Intel Xeon), summing to 2.6 min.", "BoltzTraP2, band interpolation and Boltzmann transport (4 atoms, 4 bands, 784 irreducible k-points): 34 s on 4 vCPUs (AMD EPYC).", "Together these used 13 vCPU-minutes."]}}